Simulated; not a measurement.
{"formula": "NaCeP2O7", "space_group": "Pnma", "property": "relaxed structure and formation energy", "method": {"name": "r²SCAN+U (U = 1 eV on Ce)", "program": "dft", "known_error": "On oxides and halides of Ce and uranium in our tests, it missed measured formation enthalpies by 0.04 eV per atom on average."}, "notes": ["A learned potential took the relaxation's first steps, and DFT finished it. No distortion of lower symmetry was looked for, except any that an order of spins or orbitals brings, so the crystal may be unstable against one.", "The hull is built from a list of measured and predicted phases of these elements, in the same method. Most of those were relaxed by a learned potential and then loosely by DFT, which in a few left the potential's cell as it was.", "The energies of the metals with a U, and of O₂, F₂ and Cl₂, each have a shift that is fitted to measured formation enthalpies.", "A label such as P1 counts that element's sites, in the structure's order.", "The formation energy is relative to bcc Na, Ce's fitted energy, black P (measured enthalpies usually start from red P or else from white P, which lies higher) and O₂'s fitted energy.", "Our list of phases has no other structure of this formula, so none was compared.", "The electrons with a U may settle in several states, and this is the lowest that a search found in this cell. The moment on Ce is the spin alone, without the orbital moment, which opposes the spin and is usually larger.", "In our tests on UO₂, CeO₂ and CeF₃, the gap in r²SCAN+U was about 1 to 3 eV too narrow (against the measured gaps in Chen and Kaltsoyannis, J. Phys. Chem. C 126, 11426, 2022; Lukens et al., Chemical Science, 2023; and Itoh et al., Journal of Luminescence, 2009).", "r²SCAN+U can choose the wrong magnetic order, or give one to a crystal that really has none."], "caution": "Some of these results are doubtful; see the notes after them.", "structure": {"cell": {"a": 8.594, "b": 5.3, "c": 12.707}, "sites": [["Na", "4c", 0.1183, 0.25, 0.0781], ["Ce", "4c", 0.1845, 0.25, 0.7635], ["P", "4c", 0.0142, 0.25, 0.3184], ["P", "4c", 0.2649, 0.25, 0.4671], ["O", "4c", 0.0824, 0.25, 0.4357], ["O", "4c", 0.2655, 0.25, 0.5859], ["O", "4c", 0.3394, 0.25, 0.1767], ["O", "8d", 0.0704, 0.0077, 0.2652], ["O", "8d", 0.1608, 0.5136, 0.9217]], "relaxed_in": "r²SCAN+U (U = 1 eV on Ce)", "before_relaxation": {"source": "a calculated one from the Materials Project", "space_group": "Pnma", "cell": {"a": 8.718, "b": 5.333, "c": 12.762}, "sites": [["Na", "4c", 0.1188, 0.25, 0.0787], ["Ce", "4c", 0.187, 0.25, 0.7638], ["P", "4c", 0.0132, 0.25, 0.3179], ["P", "4c", 0.263, 0.25, 0.4664], ["O", "4c", 0.0814, 0.25, 0.4358], ["O", "4c", 0.2645, 0.25, 0.5856], ["O", "4c", 0.3395, 0.25, 0.1764], ["O", "8d", 0.0689, 0.007, 0.2644], ["O", "8d", 0.1631, 0.5131, 0.9206]]}}, "values": {"formation_energy_eV_per_atom": -2.973, "energy_above_hull_meV_per_atom": 1, "band_gap_eV": 1.94, "gap_is_direct": false, "least_direct_gap_eV": 1.96, "density_g_per_cm3": 3.87, "volume_Å3_per_atom": 13.16, "magnetic_order": "ferromagnetic", "kind_of_order_is_decided_in_this_method": false, "net_moment_μB_per_formula_unit": 1.0, "dimensions_of_bonding": 3, "is_polar": false, "nearest_neighbours_Å": {"P–O": 1.5, "Na–O": 2.28, "Ce–O": 2.36}, "neighbours": {"Na": "9 O at 2.28 to 2.83 Å", "Ce": "9 O at 2.36 to 2.88 Å", "P1 and P2": "4 O at 1.50 to 1.62 Å", "O1": "2 P at 1.60 and 1.62 Å (126° apart)", "O2": "1 P at 1.51 Å, 1 Ce at 2.36 Å and 2 Na at 2.83 Å", "O3": "1 P at 1.50 Å, 1 Na at 2.28 Å and 2 Ce at 2.88 Å", "O4": "1 P at 1.53 Å, 2 Ce at 2.51 and 2.61 Å and 1 Na at 2.73 Å", "O5": "1 P at 1.52 Å, 1 Ce at 2.46 Å and 2 Na at 2.46 and 2.71 Å"}, "shortest_distances_of_other_pairs_Å": {"Na–P": 3.09, "Na–Na": 3.89, "Na–Ce": 3.93}, "lowest_mixture_of_other_formulas": [{"formula": "CePO4", "space_group": "P2_1/c", "share_of_atoms": 0.545, "formation_energy_eV_per_atom": -3.373, "structure_is_from": "the Materials Project"}, {"formula": "NaPO3", "space_group": "P-1", "share_of_atoms": 0.455, "formation_energy_eV_per_atom": -2.496, "structure_is_from": "the Materials Project"}], "energy_above_that_mixture_meV_per_atom": 1}, "notes_on_the_results": {"notes": ["The lowest orders that were compared lie within 1 meV per magnetic atom of each other, so in this method the crystal would order only below about 10 K, if at all, unless other pairs of spins couple more strongly.", "Through its 9 O, Na shares faces with 2 Ce, edges with 2 Na, 3 Ce and 4 P, and corners with 2 Na and 1 P. Through its 9 O, Ce shares faces with 2 Na, edges with 3 Na, 2 Ce and 2 P, and corners with 2 Ce and 5 P. Through its 4 O, P1 shares edges with 1 Na and 2 Ce, and corners with 1 Na, 2 Ce and 1 P (P–O–P 126°). Through its 4 O, P2 shares edges with 3 Na, and corners with 3 Ce and 1 P (P–O–P 126°).", "The relaxed crystal is itself among the listed phases, one from the Materials Project, and the Materials Project or the COD lists a sample in its space group.", "The magnetic order is undecided, since the lowest states are too close to rank with confidence.", "The gap depends on the order: in r²SCAN+U and on the same k-points, another state, with opposed spins and no net moment, has a gap that is 0.07 eV wider.", "Occupations of the f shells' natural orbitals, out of 1 for each spin, with U = 1 eV on Ce: Ce, majority 1.00, 0.03, 0.02, 0.01 × 4 and minority 0.03, 0.01 × 6.", "The band gap is indirect, from the zone-boundary point k = (0, 0.5, 0.5) to Γ. Both edges of the gap belong to the majority spin. The least direct gap within one spin lies at the zone-boundary point k = (0, 0.5, 0). Here k is in the reciprocal axes of the conventional cell."]}, "run_times": {"relaxation_and_ground_state": ["The learned potential PET-MAD, first guess at the structure, which DFT may not use (44 atoms): 14 s on 4 vCPUs (Intel Xeon).", "r²SCAN+U single point, 18 runs (spin-polarised): from 25 s (44 atoms, 24 k-points, light settings) to 3.1 min (44 atoms, 60 k-points) on 16 vCPUs (AMD EPYC), summing to 23 min.", "r²SCAN+U single point, 3 runs (44 atoms, light settings): from 54 s (12 k-points, spin-polarised) to 90 s (24 k-points) on 4 vCPUs (AMD EPYC), summing to 3.4 min.", "r²SCAN+U search for the lowest filling of the orbitals, 2 runs (44 atoms, 6 k-points, spin-polarised, light settings): 74 s to 3.1 min each on 4 vCPUs (AMD EPYC).", "r²SCAN+U relaxation (44 atoms, 24 k-points, spin-polarised, 9 steps): 6.2 min on 16 vCPUs (AMD EPYC).", "r²SCAN+U single point with band energies, 2 runs (44 atoms, 60 k-points, spin-polarised): 2.1 min (bands at 28 k-points) and 2.3 min (bands at 44 k-points) on 16 vCPUs (AMD EPYC).", "Together these used 9.4 vCPU-hours."]}}